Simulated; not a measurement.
{"formula": "Nb1.5Ti1.5B4", "space_group": "Immm", "property": "random alloy", "of": {"alloy": "(Nb1-xTix)3B4", "x": 0.5}, "method": {"name": "r²SCAN on a special quasirandom cell of 56 atoms, at 0 K and without the entropy of mixing", "program": "The DFT code, and icet 4.0 for the arrangement", "known_error": "We have no test on such alloys, and in our tests on eight alloys of two metals, the mixing energy missed the measured or fitted one by 17 meV per atom on average, and by 48 in Cu–Au."}, "notes": ["Neither end member was found to have moments, and the cell was calculated without spin.", "Nb is spread evenly over 2 kinds of site, though real atoms may prefer one."], "values": {"mixing_energy_meV_per_atom": -37.1, "interaction_parameter_eV_per_shared_site": -0.346, "formation_energy_eV_per_atom": -0.952, "density_g_per_cm3": 6.0, "volume_Å3_per_atom": 10.06, "volume_above_vegards_law_percent": 0.0}, "structure": {"cell": {"a": 3.082, "b": 3.283, "c": 13.917}, "sites": [[{"Nb": 0.5, "Ti": 0.5}, "2a", 0, 0, 0], [{"Nb": 0.5, "Ti": 0.5}, "4j", 0.5, 0, 0.1852], ["B", "4i", 0, 0, 0.4358], ["B", "4j", 0.5, 0, 0.3685]], "relaxed_in": "r²SCAN", "starting_structure": "one between the relaxed Nb3B4 and Ti3B4, both begun in the structure of Nb3B4, which is a calculated one from the Materials Project"}, "ground_state": {"method": "r²SCAN", "program": "dft", "energy_above_hull_meV_per_atom": 24}, "notes_on_the_results": {"notes": ["Among measured and predicted phases the hull is of TiNb3B4 (Pmm2) and TiB2 (P6/mmm), and lies 61 meV per atom below the end members in this structure, from which the mixing energy is taken.", "The mixing energy takes the end members on the cell's own k-points, and would be −37.2 meV per atom with them on their usual meshes. In our tests on small cells of metals, the k-points left errors of up to 4 meV per atom in the mixing energy.", "The structure is the supercell's average, in Nb3B4's symmetry, and the atoms lie up to 0.04 Å from its sites. A learned potential took the relaxation's first steps, and DFT finished it.", "The formation energy is relative to bcc Nb, ω-Ti (lower in r²SCAN than its usual form) and α-rhombohedral B."]}, "run_times": {"this_property": ["r²SCAN single point, 16 runs: from 5 s (7 atoms, 480 k-points, light settings) to 35 s (7 atoms, 1,440 k-points) on 4 vCPUs, summing to 3.8 min.", "r²SCAN single point, 4 runs: from 8 s (14 atoms, 288 k-points, spin-polarised, light settings) to 2.7 min (56 atoms, 180 k-points) on 16 vCPUs (AMD EPYC), summing to 3.2 min.", "r²SCAN relaxation (7 atoms, 512 k-points, 5 steps): 11 s on 4 vCPUs (AMD EPYC).", "r²SCAN relaxation, 4 runs: from 7 s (7 atoms, 1,296 k-points, 5 steps) to 2.1 min (56 atoms, 80 k-points, 5 steps) on 16 vCPUs (AMD EPYC), summing to 2.5 min.", "r²SCAN single point with band energies, 2 runs (7 atoms): 7 s (675 k-points, bands at 535 k-points) and 8 s (640 k-points, bands at 512 k-points) on 16 vCPUs (AMD EPYC).", "The learned potential PET-MAD, first guess at the structure, which DFT may not use (7 atoms): 13 s on 4 vCPUs (AMD EPYC).", "The learned potential PET-MAD, relaxations of the shaken end members, with the choice of their supercell (56 atoms): 22 s on 4 vCPUs (Intel Xeon).", "icet and the learned potential PET-MAD, search for a special quasirandom structure, and its relaxation to start DFT from (56 atoms): 27 s on 4 vCPUs (Intel Xeon).", "Together these used 1.9 vCPU-hours.", "Its runs, timed or not, include those on its pure end members."]}}